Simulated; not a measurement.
{"formula": "Ti2WB6", "space_group": "P6/mmm", "property": "Bader charges", "method": {"name": "r²SCAN, with Bader's analysis of the density", "program": "our DFT code", "known_error": "In our tests on over 100 crystals, our DFT code's and VASP's mean charges of an element differed by 0.01 e in the median, and by about 0.3 e at most, in perchlorates, where our DFT code's match a calculation with all the electrons."}, "notes": ["A Bader charge is not an oxidation state: in a salt it's usually smaller, and in an alloy it also counts how the atoms share the space.", "Our own script averages the atoms' charges, and gives any maximum of the density on a bond between two like atoms of a non-metal or metalloid to those atoms.", "Electrons between the atoms, as in an electride, count as an atom's unless the density has a maximum there.", "The values leave out spin–orbit coupling."], "structure": {"cell": {"a": 5.267, "c": 3.19}, "sites": [["Ti", "2c", "1/3", "2/3", 0], ["W", "1a", 0, 0, 0], ["B", "6k", 0.335, 0, 0.5]], "relaxed_in": "r²SCAN", "starting_structure": "a calculated one from the Alexandria database"}, "values": {"mean_charges_e": {"Ti": 1.51, "W": 1.13, "B": -0.69}, "mean_basin_volumes_Å3": {"Ti": 8.2, "W": 12.2, "B": 8.0}}, "ground_state": {"method": "r²SCAN", "program": "our DFT code", "energy_above_hull_meV_per_atom": 48, "magnetic_order": "none"}, "run_times": {"this_property": ["Our DFT code, r²SCAN single point with Bader charges (9 atoms, 1,600 k-points): 20 s on 4 vCPUs (AMD EPYC)."]}}